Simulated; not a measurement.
{"formula": "Sr3FeNb2O9", "space_group": "P-1", "property": "refractive index and optical absorption", "method": {"name": "r²SCAN+U by independent particles, moved to HSE06's gap, without excitons, local fields, phonons or spin–orbit coupling", "program": "dft", "known_error": "We have no test on magnets, and in our tests on 54 other crystals with direct gaps over 1.2 eV, it missed the refractive index measured below the gap by 3% on average."}, "notes": ["Those differ slightly, which adds to the error of any difference between the runs, and can by itself fail a check.", "In a magnet one shift for all transitions is crude, and those within an ion's own shell, which colour many such crystals, are missing.", "The onsets share the error of HSE06's gap. In our tests on 44 magnetic insulators of 3d metals, HSE06 missed the measured gap, mostly an edge of absorption, by 0.7 eV on average, and was usually too wide.", "The remaining notes are on the crystal's structure and ground state.", "In our tests on oxides, the gap in r²SCAN with a U missed measured ones by 0.5 eV on average, and was about as often too wide as too narrow.", "r²SCAN+U can choose the wrong magnetic order, or give one to a crystal that really has none.", "With a U, an order of the d orbitals can distort a crystal far more than it really does."], "caution": "The crystal's structure or ground state is in some doubt; see the notes after the results.", "structure": {"cell": {"a": 5.655, "b": 5.675, "c": 7.008, "alpha": 89.04, "beta": 88.92, "gamma": 60.55}, "sites": [["Sr", "1a", 0, 0, 0], ["Sr", "2i", 0.3359, 0.3336, 0.6669], ["Fe", "1b", 0, 0, 0.5], ["Nb", "2i", 0.3285, 0.3305, 0.1782], ["O", "1c", 0, 0.5, 0], ["O", "1d", 0.5, 0, 0], ["O", "1e", 0.5, 0.5, 0], ["O", "2i", 0.1341, 0.1788, 0.3111], ["O", "2i", 0.1776, 0.6488, 0.3297], ["O", "2i", 0.3586, 0.8542, 0.6651]], "relaxed_in": "r²SCAN+U (U = 2.5 eV on Fe)", "starting_structure": "a calculated one from the Alexandria database"}, "values": {"refractive_index_at_long_wavelengths": 2.2, "electronic_permittivity": 4.85, "refractive_index_at_589_nm": 2.53, "refractive_index_at_589_nm_by_polarisation": {"at 45° from a": 2.23, "at 58° from a": 2.46, "at 36° from c": 2.86}, "birefringence_at_long_wavelengths": 0.097, "birefringence_at_589_nm": 0.631, "abbe_number": null, "onset_of_direct_absorption_at_1_per_μm_eV": 2.06, "onset_above_band_gap_eV": 0.41, "onset_of_direct_absorption_at_10_per_μm_eV": 4.37, "direct_absorption_at_589_nm_per_μm": 2.1, "efficiency_of_an_ideal_solar_cell_0.5_μm_thick_by_direct_absorption_percent": 18.3}, "ground_state": {"method": "r²SCAN+U", "program": "dft", "energy_above_hull_meV_per_atom": 6, "magnetic_order": "antiferromagnetic"}, "notes_on_the_results": {"notes": ["Every transition is moved up by 0.40 eV, which makes the least direct gap 1.76 eV, as in HSE06. The band gap in HSE06 is 1.65 eV, and without phonons nothing is absorbed between the two.", "The transition across r²SCAN+U's least direct gap is forbidden or nearly so: its Kane energy 2|p|²/m is under 0.01 eV. The first transition at that point whose mean Kane energy is 1 eV or more lies 2.71 eV higher.", "Some polarisation reaches 1 per μm at 1.98 eV, and at 3.19 eV all of them do, a spread of 1.21 eV. The first polarisation lies at 42° from c and the last at 27° from a, 44° apart.", "Up to 9 eV, the mean ε₂, smoothed, has peaks of 1.6 at 2.3 eV, 0.53 at 3.4 eV and 6.1 at 6.2 eV.", "Light of 589 nm lies above the direct gap, so the index there is the real part of a complex one, which we haven't tested and which can change fast with the wavelength. The mean index doesn't rise from 656 nm to 486, where it is 2.37 and 2.17, so it has no Abbe number.", "Sunlight (AM1.5G) offers 24.2 mA/cm² above the band gap of 1.65 eV, of which a film 500 nm thick on a mirror, with no reflection at its front, absorbs 14.9 by direct transitions. With only the radiative loss of a perfect absorber with that gap, a film's efficiency would be 18.3%.", "The remaining notes are on the crystal's structure and ground state.", "The crystal's relaxation began in space group P-3m1 with 15 atoms in the primitive cell, and didn't keep that symmetry.", "The lowest calculated mixture of competing phases rests on the fitted energy of Fe, with which that metal's compounds are usually off by 0.1 eV for each of its atoms, and seldom by over 0.3. Alloys and other metal-rich compounds of Fe are left out in r²SCAN+U, and one of them might lower the mixture."]}, "run_times": {"this_property": ["HSE06 single point with band energies (30 atoms, 18 k-points, bands at 8 k-points, spin-polarised): 4.2 min on 16 vCPUs (AMD EPYC).", "PBEsol+U single point, 2 runs (30 atoms, 8 k-points, spin-polarised): 14 to 26 s each on 4 vCPUs (AMD EPYC).", "PBEsol+U search for the lowest filling of the orbitals (30 atoms, 8 k-points, spin-polarised, light settings): 85 s on 4 vCPUs (AMD EPYC).", "HSE06 single point with band energies (30 atoms, 18 k-points, bands at 8 k-points, spin-polarised): 14 min on 16 vCPUs (AMD EPYC).", "r²SCAN+U single point with independent-particle optics, 2 runs (30 atoms, 120 k-points, spin-polarised): 3.6 min (1 k-point for the optics, 98 empty bands) and 97 min (146 empty bands) on 16 vCPUs (AMD EPYC).", "Together these used 32 vCPU-hours."]}}